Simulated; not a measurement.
{"formula": "RbFe(SeO3)(SeO4)", "space_group": "R-3m", "property": "shifts of the vibrations at Γ with pressure", "method": {"name": "harmonic modes at Γ, from force constants by displacements in r²SCAN+U, in cells with 2% less and more volume, with the shape and atoms relaxed, in the same magnetic order", "program": "The DFT code, with our own scripts for the modes and their slopes", "known_error": "We haven't tested a magnet's slopes against measurement, but in 14 insulators without moments, half of 62 measured slopes, all under 10 cm⁻¹ per GPa, were met within 0.4."}, "notes": ["A Grüneisen parameter is −d ln ν/d ln V, and a slope is that times the frequency over the bulk modulus, both at zero pressure and 0 K.", "A line whose frequency is imaginary or zero is given no shift.", "Under 50 cm⁻¹ neither a Grüneisen parameter nor a slope counts as a value, since a small error in the forces can change them much.", "In our tests, two codes' Grüneisen parameters differed by up to 0.15 for lines above 170 cm⁻¹, and mostly by up to 0.4 for those from 90 to 150, and none under 90 was compared. For a line near 90 cm⁻¹ that pressure softens fast, they were −5.9 and −4.4.", "Polar modes are taken at their transverse frequencies.", "The magnetic order lowers the symmetry, and so splits some lines. Their means are given.", "A negative frequency is an imaginary one.", "Wavevectors q are in the reciprocal axes of the conventional cell.", "The remaining notes are on the crystal's structure and ground state.", "In our tests on oxides, the gap in r²SCAN with a U missed measured ones by 0.5 eV on average, and was about as often too wide as too narrow.", "r²SCAN+U can choose the wrong magnetic order, or give one to a crystal that really has none."], "caution": "Some of these results are doubtful; see the notes after them.", "values": {"highest_mode_slope_cm-1_per_GPa": null, "highest_mode_gruneisen_parameter": null, "least_gruneisen_parameter_of_modes_from_50_cm-1": null, "modes": [{"frequency_cm-1": -82, "symmetry": "A2g", "allowed_in": "neither Raman nor infrared", "gruneisen_parameter": null, "slope_cm-1_per_GPa": null, "kinetic_energy_and_motion": "O 100%; turns SeO₄ groups"}, {"frequency_cm-1": -81, "symmetry": "A1u", "allowed_in": "neither Raman nor infrared", "gruneisen_parameter": null, "slope_cm-1_per_GPa": null, "kinetic_energy_and_motion": "O 100%; turns SeO₄ groups"}, {"frequency_cm-1": 34, "symmetry": "Eg", "allowed_in": "Raman", "gruneisen_parameter": null, "slope_cm-1_per_GPa": null, "kinetic_energy_and_motion": "Se 47%, O 34%, Fe 19%"}, {"frequency_cm-1": 42, "symmetry": "Eu", "allowed_in": "infrared", "gruneisen_parameter": null, "slope_cm-1_per_GPa": null, "kinetic_energy_and_motion": "Rb 46%, O 36%, Se 17%"}, {"frequency_cm-1": 45, "symmetry": "A1g", "allowed_in": "Raman", "gruneisen_parameter": null, "slope_cm-1_per_GPa": null, "kinetic_energy_and_motion": "Se 49%, O 34%, Fe 17%"}, {"frequency_cm-1": 59, "symmetry": "Eg", "allowed_in": "Raman", "gruneisen_parameter": null, "slope_cm-1_per_GPa": null, "kinetic_energy_and_motion": "O 65%, Se 33%"}, {"frequency_cm-1": 59, "symmetry": "Eu", "allowed_in": "infrared", "gruneisen_parameter": null, "slope_cm-1_per_GPa": null, "kinetic_energy_and_motion": "Rb 65%, O 20%"}, {"frequency_cm-1": 71, "symmetry": "Eu", "allowed_in": "infrared", "gruneisen_parameter": null, "slope_cm-1_per_GPa": null, "kinetic_energy_and_motion": "Rb 67%, O 25%"}, {"frequency_cm-1": 76, "symmetry": "A2u", "allowed_in": "infrared", "gruneisen_parameter": null, "slope_cm-1_per_GPa": null, "kinetic_energy_and_motion": "Rb 87%"}, {"frequency_cm-1": 97, "symmetry": "A2u", "allowed_in": "infrared", "gruneisen_parameter": null, "slope_cm-1_per_GPa": null, "kinetic_energy_and_motion": "Rb 89%"}, {"frequency_cm-1": 125, "symmetry": "Eu", "allowed_in": "infrared", "gruneisen_parameter": null, "slope_cm-1_per_GPa": null, "kinetic_energy_and_motion": "O 69%, Se 23%"}, {"frequency_cm-1": 140, "symmetry": "A2g", "allowed_in": "neither Raman nor infrared", "gruneisen_parameter": null, "slope_cm-1_per_GPa": null, "kinetic_energy_and_motion": "O 100%; turns SeO₃ groups"}, {"frequency_cm-1": 140, "symmetry": "A1u", "allowed_in": "neither Raman nor infrared", "gruneisen_parameter": null, "slope_cm-1_per_GPa": null, "kinetic_energy_and_motion": "O 100%; turns SeO₃ groups"}, {"frequency_cm-1": 146, "symmetry": "Eg", "allowed_in": "Raman", "gruneisen_parameter": null, "slope_cm-1_per_GPa": null, "kinetic_energy_and_motion": "O 76%, Se 20%; turns SeO₄ groups"}, {"frequency_cm-1": 165, "symmetry": "A1g", "allowed_in": "Raman", "gruneisen_parameter": null, "slope_cm-1_per_GPa": null, "kinetic_energy_and_motion": "Se 73%, O 23%; shifts SeO₃ groups"}, {"frequency_cm-1": 167, "symmetry": "A2u", "allowed_in": "infrared", "gruneisen_parameter": null, "slope_cm-1_per_GPa": null, "kinetic_energy_and_motion": "Se 71%, O 22%"}, {"frequency_cm-1": 214, "symmetry": "Eu", "allowed_in": "infrared", "gruneisen_parameter": null, "slope_cm-1_per_GPa": null, "kinetic_energy_and_motion": "Fe 41%, O 38%, Se 21%"}, {"frequency_cm-1": 216, "symmetry": "Eg", "allowed_in": "Raman", "gruneisen_parameter": null, "slope_cm-1_per_GPa": null, "kinetic_energy_and_motion": "Fe 43%, O 36%, Se 22%"}, {"frequency_cm-1": 243, "symmetry": "A2u", "allowed_in": "infrared", "gruneisen_parameter": null, "slope_cm-1_per_GPa": null, "kinetic_energy_and_motion": "Fe 72%, Se 17%"}, {"frequency_cm-1": 249, "symmetry": "A1g", "allowed_in": "Raman", "gruneisen_parameter": null, "slope_cm-1_per_GPa": null, "kinetic_energy_and_motion": "Fe 67%, Se 23%"}, {"frequency_cm-1": 273, "symmetry": "Eu", "allowed_in": "infrared", "gruneisen_parameter": null, "slope_cm-1_per_GPa": null, "kinetic_energy_and_motion": "O 82%"}, {"frequency_cm-1": 274, "symmetry": "Eg", "allowed_in": "Raman", "gruneisen_parameter": null, "slope_cm-1_per_GPa": null, "kinetic_energy_and_motion": "O 83%"}, {"frequency_cm-1": 319, "symmetry": "Eu", "allowed_in": "infrared", "gruneisen_parameter": null, "slope_cm-1_per_GPa": null, "kinetic_energy_and_motion": "O 96%; bends SeO₄ groups"}, {"frequency_cm-1": 321, "symmetry": "Eg", "allowed_in": "Raman", "gruneisen_parameter": null, "slope_cm-1_per_GPa": null, "kinetic_energy_and_motion": "O 96%; bends SeO₄ groups"}, {"frequency_cm-1": 376, "symmetry": "A2u", "allowed_in": "infrared", "gruneisen_parameter": null, "slope_cm-1_per_GPa": null, "kinetic_energy_and_motion": "O 83%, Se 16%; bends SeO₄ groups"}, {"frequency_cm-1": 388, "symmetry": "Eu", "allowed_in": "infrared", "gruneisen_parameter": null, "slope_cm-1_per_GPa": null, "kinetic_energy_and_motion": "O 69%, Se 30%; bends SeO₄ groups"}, {"frequency_cm-1": 391, "symmetry": "Eg", "allowed_in": "Raman", "gruneisen_parameter": null, "slope_cm-1_per_GPa": null, "kinetic_energy_and_motion": "O 70%, Se 29%; bends SeO₄ groups"}, {"frequency_cm-1": 395, "symmetry": "A1g", "allowed_in": "Raman", "gruneisen_parameter": null, "slope_cm-1_per_GPa": null, "kinetic_energy_and_motion": "O 87%; bends SeO₄ groups"}, {"frequency_cm-1": 450, "symmetry": "Eu", "allowed_in": "infrared", "gruneisen_parameter": null, "slope_cm-1_per_GPa": null, "kinetic_energy_and_motion": "O 77%; stretches Fe–O"}, {"frequency_cm-1": 454, "symmetry": "Eg", "allowed_in": "Raman", "gruneisen_parameter": null, "slope_cm-1_per_GPa": null, "kinetic_energy_and_motion": "O 79%; stretches Fe–O"}, {"frequency_cm-1": 571, "symmetry": "A2u", "allowed_in": "infrared", "gruneisen_parameter": null, "slope_cm-1_per_GPa": null, "kinetic_energy_and_motion": "O 78%; bends SeO₃ groups"}, {"frequency_cm-1": 595, "symmetry": "A1g", "allowed_in": "Raman", "gruneisen_parameter": null, "slope_cm-1_per_GPa": null, "kinetic_energy_and_motion": "O 77%; bends SeO₃ groups"}, {"frequency_cm-1": 673, "symmetry": "Eu", "allowed_in": "infrared", "gruneisen_parameter": null, "slope_cm-1_per_GPa": null, "kinetic_energy_and_motion": "O 81%, Se 19%; stretches Se–O antisymmetrically"}, {"frequency_cm-1": 677, "symmetry": "Eg", "allowed_in": "Raman", "gruneisen_parameter": null, "slope_cm-1_per_GPa": null, "kinetic_energy_and_motion": "O 81%, Se 19%; stretches Se–O antisymmetrically"}, {"frequency_cm-1": 816, "symmetry": "Eu", "allowed_in": "infrared", "gruneisen_parameter": null, "slope_cm-1_per_GPa": null, "kinetic_energy_and_motion": "O 81%, Se 19%; stretches Se–O antisymmetrically"}, {"frequency_cm-1": 816, "symmetry": "Eg", "allowed_in": "Raman", "gruneisen_parameter": null, "slope_cm-1_per_GPa": null, "kinetic_energy_and_motion": "O 81%, Se 19%; stretches Se–O antisymmetrically"}, {"frequency_cm-1": 834, "symmetry": "A1g", "allowed_in": "Raman", "gruneisen_parameter": null, "slope_cm-1_per_GPa": null, "kinetic_energy_and_motion": "O 92%; stretches Se–O symmetrically"}, {"frequency_cm-1": 834, "symmetry": "A2u", "allowed_in": "infrared", "gruneisen_parameter": null, "slope_cm-1_per_GPa": null, "kinetic_energy_and_motion": "O 92%; stretches Se–O symmetrically"}, {"frequency_cm-1": 888, "symmetry": "A2u", "allowed_in": "infrared", "gruneisen_parameter": null, "slope_cm-1_per_GPa": null, "kinetic_energy_and_motion": "O 99%; stretches Se–O symmetrically"}, {"frequency_cm-1": 893, "symmetry": "A1g", "allowed_in": "Raman", "gruneisen_parameter": null, "slope_cm-1_per_GPa": null, "kinetic_energy_and_motion": "O 99%; stretches Se–O symmetrically"}, {"frequency_cm-1": 949, "symmetry": "A2u", "allowed_in": "infrared", "gruneisen_parameter": null, "slope_cm-1_per_GPa": null, "kinetic_energy_and_motion": "O 79%, Se 21%; stretches Se–O antisymmetrically"}, {"frequency_cm-1": 972, "symmetry": "A1g", "allowed_in": "Raman", "gruneisen_parameter": null, "slope_cm-1_per_GPa": null, "kinetic_energy_and_motion": "O 77%, Se 23%; stretches Se–O antisymmetrically"}], "bulk_modulus_GPa": 22, "percent_change_of_axes_for_1_percent_of_volume": {"a": 0.05, "c": 0.89}}, "structure": {"cell": {"a": 5.447, "c": 40.867}, "sites": [["Rb", "3a", 0, 0, 0], ["Rb", "3b", 0, 0, 0.5], ["Fe", "6c", 0, 0, 0.0981], ["Se", "6c", 0, 0, 0.2289], ["Se", "6c", 0, 0, 0.385], ["O", "6c", 0, 0, 0.3455], ["O", "18h", 0.1594, 0.8406, 0.791], ["O", "18h", 0.1646, 0.8354, 0.6012]], "relaxed_in": "r²SCAN+U (U = 2.5 eV on Fe)", "starting_structure": "a measured one from the Crystallography Open Database"}, "ground_state": {"method": "r²SCAN+U", "program": "dft", "energy_above_hull_meV_per_atom": 0, "magnetic_order": "antiferromagnetic"}, "notes_on_the_results": {"notes": ["An imaginary frequency means that in r²SCAN+U the crystal would distort along that vibration. Moving the atoms along the vibration at 82i cm⁻¹ would lower the space group to R-3.", "No shift counts as a value, since the structure is unstable as calculated.", "Its harmonic spectrum, by frozen waves, has a mode of 81i cm⁻¹ at q = (0, 0, 3/2), so the crystal may distort at 0 K, and all of this is for the undistorted structure.", "The remaining notes are on the crystal's structure and ground state.", "A non-collinear magnetic order, of which none was calculated, is likely to be lower."]}, "run_times": {"this_property": ["r²SCAN+U relaxation in a fixed cell, 7 runs (44 atoms, 60 k-points, spin-polarised): from 83 s (5 steps) to 2.2 min (7 steps) on 16 vCPUs (AMD EPYC), summing to 11 min.", "r²SCAN+U finite-difference Γ-point phonons with their ground state, 3 runs (44 atoms, 25 k-points, spin-polarised): 26 to 38 min each on 16 vCPUs (Intel Xeon), summing to 98 min.", "Together these used 29 vCPU-hours."]}}